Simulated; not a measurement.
{"formula": "La3Ni4P4", "space_group": "Immm", "property": "relaxed structure and formation energy", "method": {"name": "r²SCAN", "program": "dft", "known_error": "On compounds other than oxides and halides in our tests, it missed measured formation enthalpies by 0.06 eV per atom and volumes by 1.6% on average. Its competing phases and elements may have used one too. Put on one zero, their energies agreed within 0.13 meV per atom in nine of ten, but about one magnetic run in fifty ended in another state."}, "notes": ["A learned potential took the relaxation's first steps, and DFT finished it. No distortion of lower symmetry was looked for, except any that an order of spins or orbitals brings, so the crystal may be unstable against one.", "The hull is built from a list of measured and predicted phases of these elements, in the same method. Most of those were relaxed by a learned potential and then loosely by DFT, which in a few left the potential's cell as it was.", "In our tests the cohesive energies of 22 transition metals missed by 0.4 eV per atom on average, and a compound carries its elements' errors in proportion.", "The states at the Fermi level are averaged over about 0.1 eV.", "A label such as La1 counts that element's sites, in the structure's order.", "The formation energy is relative to double hcp La, ferromagnetic fcc Ni and black P (measured enthalpies usually start from red P or else from white P, which lies higher).", "Our list of phases has no other structure of this formula, so none was compared."], "values": {"formation_energy_eV_per_atom": -1.172, "energy_above_hull_meV_per_atom": 35, "cohesive_energy_eV_per_atom": 5.17, "band_gap_eV": 0.0, "states_at_fermi_level_per_eV_per_atom": 0.44, "unenhanced_sommerfeld_coefficient_mJ_per_K2_per_mol_of_atoms": 1.05, "density_g_per_cm3": 6.76, "volume_Å3_per_atom": 17.31, "magnetic_order": "none", "dimensions_of_bonding": 3, "is_polar": false, "nearest_neighbours_Å": {"Ni–P": 2.24, "La–Ni": 3.02}, "neighbours": {"La1": "4 Ni at 3.04 Å, 8 P at 3.12 Å and 8 La (2 at 3.99, 4 at 4.03 and 2 at 4.13 Å)", "La2": "8 Ni (2 at 3.02, 2 at 3.09 and 4 at 3.13 Å), 6 P (4 at 3.06 and 2 at 3.07 Å) and 6 La (2 at 3.99, 2 at 4.03 and 2 at 4.13 Å) [LaP₆ trigonal prism; 1 more P at 3.50 Å]", "Ni1": "4 P (2 at 2.34 and 2 at 2.38 Å), 4 Ni at 2.87 Å and 4 La (2 at 3.02 and 2 at 3.09 Å) [NiP₄ tetrahedron, angles 105 to 120°]", "Ni2": "3 P (2 at 2.24 and 1 at 2.33 Å) and 6 La (2 at 3.04 and 4 at 3.13 Å) [NiP₃ trigonal plane]", "P1": "2 Ni at 2.24 Å, 1 P at 2.44 Å and 6 La (2 at 3.07 and 4 at 3.12 Å)", "P2": "5 Ni (1 at 2.33, 2 at 2.34 and 2 at 2.38 Å) and 4 La at 3.06 Å"}, "lowest_mixture_of_other_formulas": [{"formula": "LaNi5P3", "space_group": "Cmcm", "share_of_atoms": 0.409, "formation_energy_eV_per_atom": -0.864, "structure_is_from": "the Materials Project"}, {"formula": "LaNiP", "space_group": "P6_3/mmc", "share_of_atoms": 0.409, "formation_energy_eV_per_atom": -1.277}, {"formula": "LaP", "space_group": "Fm-3m", "share_of_atoms": 0.182, "formation_energy_eV_per_atom": -1.823, "structure_is_from": "the Materials Project"}], "energy_above_that_mixture_meV_per_atom": 35}, "structure": {"cell": {"a": 3.988, "b": 4.126, "c": 23.135}, "sites": [["La", "2a", 0, 0, 0], ["La", "4j", 0.5, 0, 0.1511], ["Ni", "4i", 0, 0, 0.2492], ["Ni", "4j", 0.5, 0, 0.4033], ["P", "4i", 0, 0, 0.4473], ["P", "4j", 0.5, 0, 0.3024]], "relaxed_in": "r²SCAN", "before_relaxation": {"source": "a calculated one from the Alexandria database", "space_group": "Immm", "cell": {"a": 4.002, "b": 4.119, "c": 23.21}, "sites": [["La", "2a", 0, 0, 0], ["La", "4j", 0.5, 0, 0.1507], ["Ni", "4i", 0, 0, 0.2492], ["Ni", "4j", 0.5, 0, 0.4034], ["P", "4i", 0, 0, 0.4481], ["P", "4j", 0.5, 0, 0.3029]]}}, "notes_on_the_results": {"notes": ["Through its 8 P, La1 shares faces with 4 La, edges with 8 La and 4 Ni, and corners with 8 La and 8 Ni. Through its 6 P, La2 shares faces with 2 La, edges with 4 La and 8 Ni, and corners with 8 La (La–P–La 137 to 139°) and 8 Ni. Through its 4 P, Ni1 shares edges with 4 La and 4 Ni, and corners with 8 La and 8 Ni (Ni–P–Ni 117 to 122°). Through its 3 P, Ni2 shares edges with 6 La, and corners with 4 La and 6 Ni (Ni–P–Ni 120 to 126°).", "The relaxed crystal is itself among the listed phases, one from Alexandria.", "No lower state came from starting with parallel or opposed spins."]}, "run_times": {"relaxation_and_ground_state": ["The learned potential PET-OMat, first guess at the structure, which DFT may not use (11 atoms): 12 s on 4 vCPUs (AMD EPYC).", "r²SCAN single point, 6 runs (11 atoms): from 15 s (49 k-points, spin-polarised) to 43 s (200 k-points, spin-polarised, light settings) on 4 vCPUs (AMD EPYC), summing to 2.8 min.", "r²SCAN single point, 5 runs: from 17 s (11 atoms, 560 k-points) to 29 s (22 atoms, 100 k-points, spin-polarised, light settings) on 16 vCPUs (AMD EPYC), summing to 1.9 min.", "r²SCAN relaxation (11 atoms, 200 k-points, 6 steps): 15 s on 16 vCPUs (AMD EPYC).", "r²SCAN single point with band energies (11 atoms, 240 k-points, bands at 206 k-points): 18 s on 16 vCPUs (AMD EPYC).", "Together these used 52 vCPU-minutes."]}}